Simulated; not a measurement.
{"material": "Au(001) on WO₂(100) (tugarinovite structure)", "family": "metal films on metallic oxides", "design": {"metal": "Au(001)", "substrate": "WO2(100)"}, "interface": "Au(001) on WO₂(100) (tugarinovite structure)", "metal_structure": "fcc", "model": "A clean film on a clean face, at 0 K. It is strained to a common cell with at least six of its atoms to a layer, and never to a smaller one or a multiple of that, even where the two lattices match, so it usually meets the face at many different sites. The work of adhesion is the work to part them, or twice the metal's surface energy if that is less. The contact angle follows from it by the Young–Dupré equation.", "method": "r²SCAN+rVV10 with PAW at 450 eV, in the DFT code. The learned potential PET-MAD searched for the face's reconstruction and the film's placing, and DFT relaxed the lowest that it found, with the ceramic's lower half held and the film's outer layers rigid. There is no dipole correction. Each material's crystal and surface energy, and an insulator's band edges, were calculated once beforehand, and aren't among this design's timed runs.", "check_against_measurements": {"summary": "No measurement of wetting was found for these crystals, so the values are unchecked. On insulating oxides and halides, the same method's changes were 0.73 J/m² off, against 0.84 for predicting none.", "properties": {}}, "known_limit": "There is no Hubbard U, and no spin unless the metal is a magnet, so the oxide's metal ions at the cut face may be poorly described.", "work_of_adhesion_J_per_m2": 1.36, "work_to_part_J_per_m2": 1.36, "work_to_part_before_sides_relax_J_per_m2": 1.99, "work_to_part_by_PET_MAD_J_per_m2": 1.02, "given_back_as_sides_relax_J_per_m2": {"film": 0.23, "ceramic": 0.39}, "contact_angle_degrees": 91, "metal_surface_energy_J_per_m2": 1.39, "ceramic_surface_energy_mean_of_both_faces_J_per_m2": 1.91, "first_layer_above_highest_ceramic_atom_angstrom": 2.12, "first_layer_to_nearest_ceramic_atom": {"Au–O": {"least_angstrom": 2.55, "mean_angstrom": 2.81, "film_atoms": 10, "film_atoms_near_the_least": 6, "near_means_within_angstrom": 0.35}, "Au–W": {"least_angstrom": 2.72, "mean_angstrom": 2.97, "film_atoms": 10, "film_atoms_near_the_least": 6, "near_means_within_angstrom": 0.35}}, "in_the_top_angstrom_of_a_cell_of_the_bare_face": "2 O and 2 W", "area_angstrom2": 83.2, "film_principal_strains": [0.0137, -0.0239], "angle_as_laid_between_film_shortest_in_plane_bond_and_face_shortest_repeat_degrees": 0.0, "k_mesh": [5, 2, 1], "crystals": ["WO₂ is indexed in P21/c, with a = 5.550 Å, b = 4.898 Å, c = 5.660 Å, β = 120.7°, as DFT relaxed it. It started from the Crystallography Open Database's entry 1548686, which PET-MAD relaxed first."], "structure_relaxed_by_PET_MAD": {"cell_angstrom": [[0.0, 5.66, 0.0], [-14.695, 0.0, 0.0], [0.0, 0.0, 27.837]], "elements": ["O", "O", "O", "O", "O", "O", "W", "W", "W", "W", "W", "W", "O", "O", "O", "O", "O", "O", "O", "O", "O", "O", "O", "O", "W", "W", "W", "W", "W", "W", "O", "O", "O", "O", "O", "O", "O", "O", "O", "O", "O", "O", "W", "W", "W", "W", "W", "W", "O", "O", "O", "O", "O", "O", "O", "O", "O", "O", "O", "O", "W", "W", "W", "W", "W", "W", "O", "O", "O", "O", "O", "O", "Au", "Au", "Au", "Au", "Au", "Au", "Au", "Au", "Au", "Au", "Au", "Au", "Au", "Au", "Au", "Au", "Au", "Au", "Au", "Au", "Au", "Au", "Au", "Au", "Au", "Au", "Au", "Au", "Au", "Au", "Au", "Au", "Au", "Au", "Au", "Au", "Au", "Au", "Au", "Au"], "positions_angstrom": [[-6.232, 4.989, 5.501], [-1.334, 4.989, 5.501], [-11.131, 4.989, 5.501], [-6.015, 2.159, 5.5], [-1.116, 2.159, 5.5], [-10.913, 2.159, 5.5], [-5.044, 0.552, 6.256], [-0.146, 0.552, 6.256], [-9.942, 0.552, 6.256], [-7.203, 3.383, 6.255], [-2.304, 3.383, 6.255], [-12.101, 3.383, 6.255], [-8.447, 1.851, 6.683], [-3.549, 1.851, 6.683], [-13.346, 1.851, 6.683], [-8.698, 4.68, 6.681], [-3.8, 4.68, 6.681], [-13.596, 4.68, 6.681], [-6.266, 3.849, 7.868], [-1.368, 3.849, 7.868], [-11.165, 3.849, 7.868], [-5.981, 1.018, 7.869], [-1.082, 1.018, 7.869], [-10.879, 1.018, 7.869], [-7.413, 2.26, 8.403], [-2.514, 2.26, 8.403], [-12.311, 2.26, 8.403], [-9.732, 5.09, 8.404], [-4.834, 5.09, 8.404], [-14.631, 5.09, 8.404], [-8.828, 3.421, 9.163], [-3.93, 3.421, 9.163], [-13.727, 3.421, 9.163], [-8.316, 0.591, 9.163], [-3.418, 0.591, 9.163], [-13.215, 0.591, 9.163], [-6.386, 2.257, 10.204], [-1.488, 2.25, 10.192], [-11.274, 2.257, 10.194], [-5.86, 5.089, 10.205], [-0.972, 5.09, 10.195], [-10.757, 5.082, 10.193], [-4.945, 3.386, 11.027], [-0.049, 3.386, 10.996], [-9.837, 3.384, 11.016], [-7.302, 0.558, 11.027], [-2.409, 0.557, 11.017], [-12.198, 0.556, 10.996], [-8.734, 1.807, 11.498], [-3.832, 1.809, 11.481], [-13.623, 1.81, 11.461], [-8.413, 4.638, 11.479], [-3.51, 4.637, 11.497], [-13.318, 4.64, 11.461], [-6.245, 0.992, 12.63], [-1.352, 1.004, 12.611], [-11.156, 0.984, 12.616], [-6.002, 3.822, 12.629], [-1.092, 3.808, 12.616], [-10.894, 3.838, 12.604], [-7.443, 5.09, 13.271], [-2.511, 5.083, 13.267], [-12.345, 5.074, 13.23], [-9.737, 2.255, 13.268], [-4.806, 2.259, 13.272], [-14.592, 2.243, 13.228], [-8.451, 3.508, 13.774], [-3.509, 3.494, 13.787], [-13.292, 3.461, 13.751], [-8.74, 0.663, 13.786], [-3.795, 0.678, 13.775], [-13.647, 0.632, 13.747], [-11.428, 2.541, 15.541], [-8.845, 2.615, 16.277], [-6.047, 2.439, 15.726], [-3.307, 2.629, 16.307], [-15.302, 2.439, 15.829], [-11.649, 5.393, 15.827], [-8.937, 5.45, 16.305], [-6.199, 5.267, 15.726], [-3.405, 5.454, 16.272], [-15.515, 5.254, 15.554], [-13.457, 3.902, 17.597], [-10.656, 4.011, 18.189], [-7.535, 4.031, 18.239], [-4.73, 4.036, 18.23], [-1.567, 4.012, 18.18], [-13.495, 1.072, 17.781], [-10.667, 1.202, 18.177], [-7.516, 1.204, 18.23], [-4.714, 1.202, 18.239], [-1.623, 1.161, 18.2], [-12.001, 2.62, 20.287], [-9.062, 2.62, 20.287], [-6.123, 2.62, 20.287], [-3.184, 2.62, 20.287], [-14.94, 2.62, 20.287], [-12.001, 5.45, 20.287], [-9.062, 5.45, 20.287], [-6.123, 5.45, 20.287], [-3.184, 5.45, 20.287], [-14.94, 5.45, 20.287], [-13.471, 4.035, 22.337], [-10.532, 4.035, 22.337], [-7.593, 4.035, 22.337], [-4.654, 4.035, 22.337], [-1.714, 4.035, 22.337], [-13.471, 1.205, 22.337], [-10.532, 1.205, 22.337], [-7.593, 1.205, 22.337], [-4.654, 1.205, 22.337], [-1.714, 1.205, 22.337]]}, "structure_relaxed_by_DFT": {"cell_angstrom": [[0.0, 5.66, 0.0], [-14.695, 0.0, 0.0], [0.0, 0.0, 27.837]], "elements": ["O", "O", "O", "O", "O", "O", "W", "W", "W", "W", "W", "W", "O", "O", "O", "O", "O", "O", "O", "O", "O", "O", "O", "O", "W", "W", "W", "W", "W", "W", "O", "O", "O", "O", "O", "O", "O", "O", "O", "O", "O", "O", "W", "W", "W", "W", "W", "W", "O", "O", "O", "O", "O", "O", "O", "O", "O", "O", "O", "O", "W", "W", "W", "W", "W", "W", "O", "O", "O", "O", "O", "O", "Au", "Au", "Au", "Au", "Au", "Au", "Au", "Au", "Au", "Au", "Au", "Au", "Au", "Au", "Au", "Au", "Au", "Au", "Au", "Au", "Au", "Au", "Au", "Au", "Au", "Au", "Au", "Au", "Au", "Au", "Au", "Au", "Au", "Au", "Au", "Au", "Au", "Au", "Au", "Au"], "positions_angstrom": [[-6.232, 4.989, 5.501], [-1.334, 4.989, 5.501], [-11.131, 4.989, 5.501], [-6.015, 2.159, 5.5], [-1.116, 2.159, 5.5], [-10.913, 2.159, 5.5], [-5.044, 0.552, 6.256], [-0.146, 0.552, 6.256], [-9.942, 0.552, 6.256], [-7.203, 3.383, 6.255], [-2.304, 3.383, 6.255], [-12.101, 3.383, 6.255], [-8.447, 1.851, 6.683], [-3.549, 1.851, 6.683], [-13.346, 1.851, 6.683], [-8.698, 4.68, 6.681], [-3.8, 4.68, 6.681], [-13.596, 4.68, 6.681], [-6.266, 3.849, 7.868], [-1.368, 3.849, 7.868], [-11.165, 3.849, 7.868], [-5.981, 1.018, 7.869], [-1.082, 1.018, 7.869], [-10.879, 1.018, 7.869], [-7.413, 2.26, 8.403], [-2.514, 2.26, 8.403], [-12.311, 2.26, 8.403], [-9.732, 5.09, 8.404], [-4.834, 5.09, 8.404], [-14.631, 5.09, 8.404], [-8.828, 3.421, 9.163], [-3.93, 3.421, 9.163], [-13.727, 3.421, 9.163], [-8.316, 0.591, 9.163], [-3.418, 0.591, 9.163], [-13.215, 0.591, 9.163], [-6.39, 2.274, 10.211], [-1.495, 2.271, 10.203], [-11.282, 2.279, 10.204], [-5.857, 5.104, 10.211], [-0.965, 5.109, 10.204], [-10.751, 5.101, 10.202], [-4.943, 3.406, 11.006], [-0.047, 3.408, 10.98], [-9.835, 3.408, 11.002], [-7.304, 0.576, 11.006], [-2.412, 0.578, 11.002], [-12.199, 0.578, 10.979], [-8.746, 1.808, 11.513], [-3.846, 1.808, 11.499], [-13.639, 1.809, 11.477], [-8.401, 4.639, 11.5], [-3.5, 4.637, 11.513], [-13.303, 4.639, 11.477], [-6.271, 1.007, 12.629], [-1.384, 1.024, 12.623], [-11.182, 1.004, 12.616], [-5.976, 3.837, 12.629], [-1.065, 3.833, 12.615], [-10.862, 3.854, 12.626], [-7.433, 5.101, 13.253], [-2.512, 5.098, 13.244], [-12.345, 5.094, 13.21], [-9.734, 2.269, 13.244], [-4.814, 2.27, 13.253], [-14.596, 2.262, 13.211], [-8.413, 3.456, 13.772], [-3.476, 3.443, 13.776], [-13.243, 3.408, 13.74], [-8.772, 0.612, 13.776], [-3.833, 0.626, 13.772], [-13.7, 0.577, 13.738], [-11.564, 2.486, 15.56], [-8.932, 2.615, 16.191], [-6.089, 2.407, 15.722], [-3.283, 2.62, 16.179], [-15.23, 2.471, 15.849], [-11.717, 5.346, 15.85], [-8.968, 5.442, 16.18], [-6.161, 5.236, 15.724], [-3.313, 5.453, 16.191], [-15.378, 5.276, 15.557], [-13.458, 3.889, 17.72], [-10.606, 4.01, 18.111], [-7.539, 4.027, 18.11], [-4.714, 4.032, 18.107], [-1.621, 4.018, 18.087], [-13.487, 1.06, 17.714], [-10.629, 1.198, 18.091], [-7.533, 1.197, 18.106], [-4.711, 1.201, 18.109], [-1.645, 1.172, 18.118], [-12.003, 2.619, 20.137], [-9.064, 2.619, 20.137], [-6.125, 2.619, 20.137], [-3.186, 2.619, 20.137], [-14.942, 2.619, 20.137], [-12.003, 5.449, 20.137], [-9.064, 5.449, 20.137], [-6.125, 5.449, 20.137], [-3.186, 5.449, 20.137], [-14.942, 5.449, 20.137], [-13.473, 4.034, 22.187], [-10.534, 4.034, 22.187], [-7.594, 4.034, 22.187], [-4.655, 4.034, 22.187], [-1.716, 4.034, 22.187], [-13.473, 1.204, 22.187], [-10.534, 1.204, 22.187], [-7.594, 1.204, 22.187], [-4.655, 1.204, 22.187], [-1.716, 1.204, 22.187]]}, "run_times": ["search of a film's placings with PET-MAD (112 atoms): 82 s on 16 vCPUs (AMD EPYC).", "r²SCAN+rVV10 relaxation of a slab, 5 runs (40 to 112 atoms): 36 to 436 s each on 16 vCPUs (AMD EPYC, Intel Xeon)."]}